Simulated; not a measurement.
{"formula": "Mo2SBr2", "space_group": "Cmcm", "property": "electric field gradients and quadrupole couplings", "method": {"name": "r²SCAN+rVV10", "program": "dft", "known_error": "In our tests on 74 crystals, 83 quadrupole couplings of various elements lay typically 10% from the measured ones, and within 25% four times in five, though small ones can be far off."}, "notes": ["The gradients are for atoms at rest. Vzz is the tensor's principal value of largest size. A coupling is the size of eQVzz/h, for the isotope's tabulated quadrupole moment Q (Stone, IAEA, INDC(NDS)-0833, 2021). A site's number counts its element's sites in the structure's order.", "The remaining notes are on the crystal's structure and ground state.", "The gap in r²SCAN+rVV10 is typically 20 to 30% too narrow, by our tests."], "caution": "Some of these results are doubtful; see the notes after them.", "structure": {"cell": {"a": 17.407, "b": 6.619, "c": 11.976}, "sites": [["Mo", "8f", 0, 0.2451, 0.0611], ["Mo", "16h", 0.0757, 0.4155, 0.601], ["S", "4c", 0, 0.4107, 0.25], ["S", "8f", 0, 0.1165, 0.6284], ["Br", "8g", 0.1804, 0.7038, 0.25], ["Br", "16h", 0.1511, 0.2443, 0.0647]], "relaxed_in": "r²SCAN+rVV10", "starting_structure": "a calculated one from the Materials Project"}, "values": {"sites": {"Mo1": {"Vzz_1e21_V_per_m2": 9.54, "asymmetry": 0.59, "isotope": "95Mo", "quadrupole_coupling_size_MHz": 5.08, "highest_NQR_line_MHz": 1.44}, "Mo2": {"Vzz_1e21_V_per_m2": -5.24, "asymmetry": 0.91, "isotope": "95Mo", "quadrupole_coupling_size_MHz": 2.79, "highest_NQR_line_MHz": 0.749}, "S1": {"Vzz_1e21_V_per_m2": 3.89, "asymmetry": 0.58, "isotope": "33S", "quadrupole_coupling_size_MHz": 6.53, "highest_NQR_line_MHz": 3.45}, "S2": {"Vzz_1e21_V_per_m2": 2.76, "asymmetry": 0.92, "isotope": "33S", "quadrupole_coupling_size_MHz": 4.63, "highest_NQR_line_MHz": 2.62}, "Br1": {"Vzz_1e21_V_per_m2": -23.4, "asymmetry": 0.08, "Vzz_axis": "at 89° to its shortest bond (to Mo)", "isotope": "79Br", "quadrupole_coupling_size_MHz": 174, "highest_NQR_line_MHz": 87.2}, "Br2": {"Vzz_1e21_V_per_m2": 17.3, "asymmetry": 0.06, "Vzz_axis": "at 31° to its shortest bond (to Mo)", "isotope": "79Br", "quadrupole_coupling_size_MHz": 129, "highest_NQR_line_MHz": 64.8}}}, "ground_state": {"method": "r²SCAN+rVV10", "program": "dft", "energy_above_hull_meV_per_atom": 0, "magnetic_order": "none"}, "notes_on_the_results": {"notes": ["By Löwdin's projections, Br1's p orbital along the axis of Vzz holds 1.93 electrons, and the two across it 1.73 each on average; Br2's p orbital along the axis of Vzz holds 1.63 electrons, and the two across it 1.78 each on average. These counts move charge from anions to cations, so they compare only between sites with like neighbours, and to about 0.03 electron. In our tests such counts followed large changes of a gradient, but not always those of about 10%.", "Where the asymmetry is near 1, Vzz's sign and axis say little."]}, "run_times": {"this_property": ["r²SCAN+rVV10 single point with electric field gradients (30 atoms, 72 k-points): 23 s on 16 vCPUs (AMD EPYC).", "r²SCAN+rVV10 single point (30 atoms, 72 k-points): 27 s on 16 vCPUs (AMD EPYC).", "Together these used 13 vCPU-minutes."]}}